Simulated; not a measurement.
{"formula": "LaScPt2", "space_group": "Amm2", "property": "plasma frequency and Fermi velocity", "method": {"name": "r²SCAN", "program": "The DFT code and BoltzTraP2 26.3.1", "known_error": "In our tests on 28 metals, its plasma frequencies missed the measured ones by 13% in the median and were mostly too high, most of all in the magnets Fe and FeSn, at 1.7 and 2.6 times the measured."}, "notes": ["BoltzTraP2 interpolated the bands from 968 irreducible k-points. The sums over the Fermi surface are at 300 K, without spin–orbit coupling. The plasma frequency is Drude's, unscreened. All electrons are taken to have one mean free path λ, which isn't calculated. Correlations that make electrons heavier are left out."], "structure": {"cell": {"a": 4.492, "b": 3.726, "c": 10.512}, "sites": [["La", "2a", 0, 0, 0], ["Sc", "2b", 0.5, 0, 0.2754], ["Pt", "2a", 0, 0, 0.7324], ["Pt", "2b", 0.5, 0, 0.558]], "relaxed_in": "r²SCAN", "starting_structure": "a calculated one from the Alexandria database"}, "values": {"plasma_frequency_eV": 3.99, "rms_fermi_velocity_1e5_m_per_s": 4.68, "resistivity_times_mean_free_path_1e-16_ohm_m2": 15.7, "lowest_plasma_frequency_eV": 2.75, "highest_plasma_frequency_eV": 4.59, "resistivity_times_mean_free_path_along_best_axis_1e-16_ohm_m2": 12.5, "resistivity_times_mean_free_path_along_worst_axis_1e-16_ohm_m2": 30.3}, "ground_state": {"method": "r²SCAN", "program": "dft", "energy_above_hull_meV_per_atom": 101, "magnetic_order": "none"}, "notes_on_the_results": {"notes": ["The plasma frequency is 4.59 eV along a, 4.39 along b and 2.75 along c, with a root mean square of 3.99. On their own k-mesh, these sums have 0.61 states per eV and atom at the Fermi level.", "The resistivity times λ is 12.5 × 10⁻¹⁶ Ω m² along b, 12.8 along a and 30.3 along c, with a harmonic mean of 15.7."]}, "run_times": {"this_property": ["r²SCAN single point with band energies, 4 runs (4 atoms, 480 k-points): from 22 s (bands at 156 k-points) to 64 s (bands at 320 k-points) on 4 vCPUs (Intel Xeon), summing to 2.6 min.", "r²SCAN single point with band energies (4 atoms, 480 k-points, bands at 968 k-points): 20 s on 16 vCPUs (Intel Xeon).", "BoltzTraP2, band interpolation and Boltzmann transport, 3 runs (4 atoms, 3 bands): from 3 s (156 irreducible k-points) to 6 s (968 irreducible k-points) on 4 vCPUs (AMD EPYC), summing to 13 s.", "Together these used 17 vCPU-minutes."]}}